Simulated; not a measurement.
{"formula": "InGa6", "space_group": "P4/nbm", "property": "plasma frequency and Fermi velocity", "method": {"name": "r²SCAN", "program": "The DFT code and BoltzTraP2 26.3.1", "known_error": "In our tests on 28 metals, its plasma frequencies missed the measured ones by 13% in the median and were mostly too high, most of all in the magnets Fe and FeSn, at 1.7 and 2.6 times the measured."}, "notes": ["BoltzTraP2 interpolated the bands from 1230 irreducible k-points. The sums over the Fermi surface are at 300 K, without spin–orbit coupling. The plasma frequency is Drude's, unscreened. All electrons are taken to have one mean free path λ, which isn't calculated. Correlations that make electrons heavier are left out."], "values": {"plasma_frequency_eV": 5.94, "rms_fermi_velocity_1e5_m_per_s": 8.11, "resistivity_times_mean_free_path_1e-16_ohm_m2": 12.3, "lowest_plasma_frequency_eV": 5.84, "highest_plasma_frequency_eV": 5.98, "resistivity_times_mean_free_path_along_best_axis_1e-16_ohm_m2": 12.2, "resistivity_times_mean_free_path_along_worst_axis_1e-16_ohm_m2": 12.3}, "structure": {"origin_choice": 2, "cell": {"a": 5.921, "c": 7.814}, "sites": [["In", "2c", 0.75, 0.25, 0], ["Ga", "4g", 0.25, 0.25, 0.1624], ["Ga", "8m", 0.0794, 0.9206, 0.3567]], "relaxed_in": "r²SCAN", "starting_structure": "a calculated one from the Alexandria database"}, "ground_state": {"method": "r²SCAN", "program": "dft", "energy_above_hull_meV_per_atom": 75, "magnetic_order": "none"}, "notes_on_the_results": {"notes": ["The plasma frequency is 5.98 eV in the ab plane and 5.84 along c, with a root mean square of 5.94. On their own k-mesh, these sums have 0.40 states per eV and atom at the Fermi level.", "The resistivity times λ is 12.2 × 10⁻¹⁶ Ω m² in the ab plane and 12.3 along c, with a harmonic mean of 12.3."]}, "run_times": {"this_property": ["r²SCAN single point with band energies, 9 runs (14 atoms, 245 k-points): from 8 s (bands at 39 k-points) to 34 s (bands at 1,230 k-points) on 16 vCPUs (AMD EPYC), summing to 3.2 min.", "BoltzTraP2, band interpolation and Boltzmann transport, 5 runs (14 atoms, 14 bands): from 10 s (39 irreducible k-points) to 30 s (1,230 irreducible k-points) on 4 vCPUs (AMD EPYC), summing to 89 s.", "Together these used 57 vCPU-minutes."]}}